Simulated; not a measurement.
{"formula": "YRh2GeSi", "space_group": "I4mm", "property": "electron–phonon coupling and superconductivity", "method": {"name": "Harmonic phonons and their coupling to the electrons by linear response in r²SCAN, without spin–orbit coupling, and then the isotropic Eliashberg equations, with an assumed μ* of 0.13, the conventional value (arXiv:cond-mat/9604124), which we take at the phonons' root mean square energy", "program": "dft", "known_error": "In our tests on 39 superconductors it gave 0.3 to 5.5 times the measured transition temperature, and typically 1.3 times, on 20 its λ was typically 1.5 times the value inferred from experiment, and a few metals that hardly superconduct, or don't, got transitions of up to 12 K."}, "notes": ["The mesh of phonons stands for a supercell 12 Å wide. The electrons' smearing of 0.4 eV, with which the phonons were calculated, can hide a weak charge-density wave. For the sums over the Fermi surface, the phonons and their coupling were interpolated onto a much denser mesh.", "A transition temperature of zero means that none was found down to 0.1 K.", "Our own script gets the gap at 0 K, which is Δ and not 2Δ, from the isotropic transition by Mitrović's fit, the coherence length from that gap, and the penetration depth from λ and the plasma energy, as means over directions for a crystal without defects."], "caution": "Some of these results are doubtful; see the notes after them.", "values": {"electron_phonon_coupling_lambda": 0.38, "lambda_by_the_element_that_moves": {"Y": 0.09, "Rh": 0.15, "Ge": 0.07, "Si": 0.06}, "three_lowest_branches_share_of_lambda_percent": 25, "most_strongly_coupled_share_of_the_zone_that_gives_half_of_lambda_percent": 32, "superconducting_temperature_K": 0.22, "superconducting_temperature_at_other_mu_star_K": {"0.10": 0.6, "0.16": 0}, "superconducting_temperature_anisotropic_K": 0.28, "superconducting_temperature_by_mcmillans_formula_K": 0.26, "superconducting_temperature_by_allen_and_dynes_formula_K": 0.26, "superconducting_gap_meV": 0.034, "london_penetration_depth_nm": 55, "coherence_length_nm": 2100, "sommerfeld_coefficient_with_phonon_enhancement_mJ_per_K2_per_mol_of_formula_units": 8.3, "states_of_both_spins_at_fermi_level_per_eV_per_atom": 0.51, "plasma_energy_eV": 4.2, "root_mean_square_fermi_speed_1e6_m_per_s": 0.47, "coupling_weighted_logarithmic_mean_phonon_energy_meV": 20, "coupling_weighted_root_mean_square_phonon_energy_meV": 26, "lambda_times_mean_square_phonon_energy_meV2": 240, "phonon_energy_below_which_half_of_lambda_lies_meV": 18, "highest_phonon_energy_meV": 49}, "structure": {"cell": {"a": 4.072, "c": 10.134}, "sites": [["Y", "2a", 0, 0, 0], ["Rh", "4b", 0, 0.5, 0.2434], ["Ge", "2a", 0, 0, 0.3808], ["Si", "2a", 0, 0, 0.6256]], "relaxed_in": "r²SCAN", "starting_structure": "a calculated one from the Open Quantum Materials Database"}, "ground_state": {"method": "r²SCAN", "program": "dft", "energy_above_hull_meV_per_atom": 0, "magnetic_order": "none"}, "notes_on_the_results": {"notes": ["The density of states is averaged over much less than 0.1 eV, and a mean over that range differs from it.", "The anisotropic transition temperature is from equations that let the gap vary over the Fermi surface, and follow the density of states away from the Fermi level. At a quarter of that temperature, the middle 90% of the states at the Fermi level have gaps of 0.032 to 0.051 meV, a spread of 48% of their mean. With a transition under 1 K, that spread is unsure, and isn't among the values.", "With an eighth of the points on the mesh for the Fermi surface, λ comes out within 1%, and the transition within 0.1 K. The full mesh's density of states is within 3% of the converged one. The phonons' own mesh wasn't refined. At q = (0.5, 0, 0.5) in the reciprocal axes of the cell that is given, where a distortion would double the primitive cell, the phonons are merely interpolated, so an instability there could be missed."]}, "run_times": {"this_property": ["r²SCAN single point, 2 runs (5 atoms): 4 s (128 k-points) and 11 s (1,125 k-points) on 4 vCPUs (Intel Xeon).", "r²SCAN relaxation (5 atoms, 512 k-points, 2 steps): 11 s on 4 vCPUs (Intel Xeon).", "r²SCAN DFPT electron–phonon coupling with its ground state, Boltzmann resistivity and Eliashberg equations (5 atoms, 432 k-points, 16-point q-mesh, 8,192-point fine k- and q-mesh): 68 min on 16 vCPUs (Intel Xeon).", "Together these used 18 vCPU-hours."]}}